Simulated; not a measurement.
{"formula": "CrSnF4", "space_group": "C2/c", "property": "band gap and magnetic moments under pressure", "method": {"name": "r²SCAN+U (U = 1 eV on Cr), from cells of slightly less and more volume with the shape and atoms relaxed, at 0 K", "program": "dft", "known_error": "In our tests of r²SCAN on nine mostly stiff crystals without moments, the gap's dE/d ln V was on average 1.0 eV from the measured one and its dE/dP 7 meV per GPa, though a soft crystal's error per GPa can be many times that, and those tests say nothing of a magnet's slopes."}, "notes": ["The slopes leave out spin–orbit coupling, which can change them.", "The remaining notes are on the crystal's structure and ground state.", "In our tests on five chlorides and bromides, the gap in r²SCAN with a U was up to 1.5 eV too narrow. We have tested no fluoride, whose gap may be several eV too narrow.", "r²SCAN+U can choose the wrong magnetic order, or give one to a crystal that really has none."], "caution": "Some of these results are doubtful; see the notes after them.", "values": {"gap_slope_with_pressure_meV_per_GPa": null, "gap_slope_with_log_volume_eV": null, "least_direct_gap_slope_with_log_volume_eV": 0.67, "log_moment_slope_with_log_volume": 0.03, "hydrostatic_bulk_modulus_GPa": 62.1}, "structure": {"cell": {"a": 7.226, "b": 11.139, "c": 5.524, "beta": 127.89}, "sites": [["Cr", "4e", 0, 0.1029, 0.25], ["Sn", "4e", 0, 0.6322, 0.25], ["F", "8f", 0.157, 0.225, 0.1655], ["F", "8f", 0.2161, 0.0164, 0.7675]], "relaxed_in": "r²SCAN+U (U = 1 eV on Cr)", "starting_structure": "a calculated one from the Alexandria database"}, "ground_state": {"method": "r²SCAN+U", "program": "dft", "energy_above_hull_meV_per_atom": 159, "band_gap_eV": 1.65, "band_gap_with_spin_orbit_eV": 1.63, "magnetic_order": "ferromagnetic"}, "notes_on_the_results": {"notes": ["With 2% less and more volume (steps of 0.02 in ln V), and the shape and atoms relaxed, in the same magnetic order, the pressure changes by +1.30 and −1.18 GPa, which is a bulk modulus of 62.1 GPa. Each 1% of volume changes a by 0.18%, b by 0.43% and c by 0.37%, and the angles too.", "The r²SCAN+U gap changes by −23 meV when squeezed and by +32 meV when stretched. Those make no single slope. The squeezed side alone gives a dE/d ln V of 1.13 eV and the stretched side 1.60, and neither counts as a result.", "The least direct gap changes by −10 meV when squeezed and by +17 meV when stretched, so its dE/d ln V is 0.67 eV and its dE/dP is −10.8 meV per GPa. The two sides differ, so that slope is rough.", "The integral of the spin density's size, which is 0.68 μB per atom, changes by −0.05% when squeezed and by +0.06% when stretched, so d ln m/d ln V is 0.03. The net moment doesn't change.", "Its elastic constants didn't settle whether the structure is mechanically stable, and these results are for it with its symmetry kept.", "A slope of under 1 eV in the volume is within the method's error, so even its sign is unsure.", "The remaining notes are on the crystal's structure and ground state.", "Another structure of this formula, one from Alexandria in space group C2/c too but with its atoms arranged differently, lies 76 meV per atom below the crystal."]}, "run_times": {"this_property": ["r²SCAN+U relaxation in a fixed cell, 9 runs (12 atoms, 224 k-points, spin-polarised): from 11 s (1 step) to 46 s (5 steps) on 16 vCPUs, summing to 4.0 min.", "r²SCAN+U single point with band energies, 3 runs (12 atoms, 224 k-points, bands at 69 k-points, spin-polarised): 14 to 20 s each on 16 vCPUs, summing to 51 s.", "Together these used 78 vCPU-minutes."]}}